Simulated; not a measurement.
{"material": "amorphous AlN", "defect": "Ti in place of Al", "method": "These results are calculated by density functional theory, in the hybrid HSE06 unless a key names another functional. The film is modelled by 6 periodic cells, with no surface, which were chosen from 12 for a low energy and a wide gap. First the learned potential PET-MAD-S 1.6 quenched them from the melt at about 100 K/ps, with springs to keep hot anions from pairing. r²SCAN then aged each by keeping whichever of over 100 local disturbances lowered it, and r²SCAN+rVV10 relaxed it to zero stress. Plain r²SCAN then relaxed its atoms once more. Each site is a random Al atom of a cell. The film only relaxes about the defect, and isn't melted or annealed with it, so an impurity that was there during growth may be bonded otherwise. Our plane-wave PAW DFT code relaxed each charge at fixed volume and spin, first in r²SCAN (500 eV) from distorted starts and from the neighbouring charges' structures, and then in HSE06 (450 eV) from the best of those, at the k-point (¼, ¼, ¼), with Γ too for the band edges. Spin–orbit coupling and zero-point motion are left out. Charged cells have Kumagai and Oba's correction, and vertical levels that of Gake et al., both in our own code, with the film's dielectric constants from perturbation theory in r²SCAN, at Γ in one to three of its cells.", "known_error": "In our tests, mostly on vacancies, H and main-group guests in oxides and nitrides, a site's thermodynamic level in HSE06 moved by 0.05 eV in VASP at the same structures (root mean square), by 0.2 in a cell four times as large, and by 0.2 with 60% more starts, which moved a mean of six sites by 0.1. Most hardly moved, and a few by 1 eV or more. Those starts moved HSE06's vertical levels by 0.4 eV, and formation energies in both HSE06 and r²SCAN by 0.2, apart from two sites in Si₃N₄. Where we compared them, HSE06's gaps of such cells lay from about 1.5 eV under measured ones (SiO₂ and AlN) to about 1 over (Nb₂O₅), so whether a level near an edge is in a real film's gap isn't settled.", "check_against_measurements": "We found no measured level of an identified defect in an amorphous nitride. In HSE06, eleven vertical levels in amorphous oxides were 0.9 eV from measured absorption, photoemission and detrapping energies (root mean square), which misses our bar of 0.6, though an absorption also has the attraction that these leave out. The error in a change was 1.2 eV, against 2.1 for predicting none. HSE06's thermodynamic levels in two silicate glasses failed against redox potentials in melts: under 80% of pairs were in order, and changes were worse than predicting none. A melt compensates each charge and these cells don't, and the errors follow the defect's charge, by about 1 eV for each unit.", "definitions": "A level is the Fermi level at which two relaxed charges are equal in energy, whatever barrier lies between them. A vertical level keeps the atoms of its first charge, and has no attraction between electron and hole. Each method's edges are its own highest filled and lowest empty levels of the same cell with nothing added. They can be tail states, and they and the film's own traps can lie on the miscoordinated atoms that a fast quench leaves. U is the level at which a charge gains an electron less that at which it loses one. It is given only at sites where every carrier is on or beside the defect, and the spin on the Ti changes in both steps with no bond between anions made or broken, so its mean needn't be the difference of the mean levels. A carrier counts as spread if under about half of it lies in a sphere of 15 atoms' volume. So small a cell can't hold a shallow, hydrogen-like state. A state with no unpaired electron is spin-restricted. Each method has its own state of each charge, which is the lowest that it found, except that one with a spread carrier has to be 0.7 eV lower to count, and one with a carrier trapped elsewhere 0.5 eV. Charges that weren't tried can be lower, as the film itself can trap further carriers. A bond is any contact within 0.45 Å of the covalent radii's sum that no third atom bridges at over 80°. Formation energies have the Fermi level at the method's own valence edge, and exchange atoms with ω-Ti and fcc Al. They leave out what the glass itself gained, where undoing the defect shows a gain. If the Ti held all the change, its formal valence would be the charge plus 3. An atom's spin or share is that in its Voronoi cell.", "charges_tried": ["+1", "0", "−1"], "site": "4 of 6", "place_angstrom": [1.27, 5.25, 1.97], "bonds_of_the_Al_that_was_there_in_r2scan": "N at 1.83, N at 1.84, N at 1.85, N at 1.94 Å", "the_host_cells_atoms_by_number_of_bonds_in_r2scan": {"Al": {"3": 1, "4": 46, "5": 7}, "N": {"3": 2, "4": 48, "5": 4}}, "structure_before_relaxing_made_from_the_r2scan_host": {"lattice_angstrom": [[10.64, 0.032, 0.076], [0.032, 10.43, -0.013], [0.077, -0.012, 10.576]], "positions_angstrom": {"Al1": [0.08, 3.07, 1.51], "Al2": [3.07, 3.38, 2.06], "Al3": [7.61, 7.32, 9.14], "Al4": [1.9, 0.42, 2.37], "Al5": [6.91, 9.7, 7.5], "Al6": [1.07, 4.01, 9.24], "Al7": [3.05, 5.89, 10.3], "Al8": [10.5, 1.34, 9.67], "Al9": [6.31, 9.8, 10.33], "Al10": [8.02, 2.43, 0.24], "Al11": [1.9, 6.52, 4.48], "Al12": [4.07, 3.33, 9.37], "Al13": [9.0, 4.56, 8.73], "Al14": [5.57, 10.04, 2.49], "Al15": [0.2, 6.33, 6.88], "Al16": [3.34, 9.03, 0.44], "Al17": [6.84, 1.03, 5.59], "Al18": [6.19, 1.98, 8.67], "Al19": [9.83, 1.32, 5.18], "Al20": [0.32, 9.42, 4.92], "Al21": [7.14, 7.57, 1.67], "Al22": [8.48, 9.58, 3.5], "Al23": [8.55, 4.41, 5.58], "Al24": [6.03, 8.56, 4.52], "Al25": [3.07, 5.5, 7.19], "Al26": [9.64, 6.77, 3.81], "Al27": [3.93, 2.73, 6.53], "Al28": [3.9, 0.07, 8.43], "Al29": [5.58, 2.26, 0.91], "Al30": [10.1, 0.77, 2.19], "Al31": [7.27, 4.97, 2.44], "Al32": [9.98, 9.31, 7.76], "Al33": [0.58, 8.18, 1.86], "Al34": [7.62, 2.28, 3.06], "Al35": [5.61, 3.94, 4.78], "Al36": [4.65, 7.67, 8.6], "Al37": [6.13, 4.9, 7.8], "Al38": [1.31, 8.48, 9.44], "Al39": [6.55, 5.11, 10.47], "Al40": [1.56, 1.09, 7.09], "Al41": [4.76, 6.52, 5.56], "Al42": [9.36, 9.02, 0.22], "Al43": [3.12, 8.49, 3.56], "Al44": [0.72, 3.85, 6.39], "Al45": [4.42, 5.67, 2.53], "Al46": [8.21, 7.48, 5.93], "Al47": [4.45, 10.44, 5.56], "Al48": [2.36, 1.4, 10.29], "Al49": [4.65, 2.03, 3.53], "Al50": [9.65, 6.08, 0.57], "Al51": [1.67, 2.32, 4.13], "Al52": [2.36, 8.47, 6.65], "Al53": [8.63, 2.49, 7.47], "N54": [3.01, 5.25, 1.38], "N55": [9.71, 9.47, 2.03], "N56": [10.6, 0.18, 6.51], "N57": [4.95, 9.48, 0.95], "N58": [7.79, 4.22, 7.28], "N59": [4.72, 4.62, 6.38], "N60": [1.64, 5.47, 5.97], "N61": [10.68, 4.83, 8.02], "N62": [0.83, 1.36, 0.94], "N63": [3.75, 7.24, 6.98], "N64": [3.74, 6.7, 3.94], "N65": [1.8, 8.37, 4.89], "N66": [5.96, 6.11, 1.59], "N67": [8.29, 8.37, 7.62], "N68": [3.0, 1.65, 3.05], "N69": [4.53, 3.91, 3.27], "N70": [0.29, 4.58, 0.42], "N71": [9.78, 2.97, 5.95], "N72": [6.18, 9.81, 5.86], "N73": [5.14, 1.95, 5.31], "N74": [9.07, 2.22, 1.83], "N75": [2.22, 9.07, 2.0], "N76": [7.67, 8.48, 10.61], "N77": [9.43, 6.05, 5.59], "N78": [1.22, 3.64, 2.88], "N79": [6.49, 6.97, 5.33], "N80": [6.93, 3.66, 1.12], "N81": [2.08, 2.57, 5.98], "N82": [2.85, 4.7, 8.9], "N83": [5.98, 6.44, 8.87], "N84": [4.34, 1.9, 8.16], "N85": [7.38, 3.95, 4.11], "N86": [0.79, 7.99, 7.64], "N87": [1.35, 2.11, 8.81], "N88": [9.18, 2.68, 9.31], "N89": [6.01, 1.41, 2.54], "N90": [8.37, 5.76, 9.91], "N91": [7.35, 1.2, 7.38], "N92": [10.2, 10.01, 9.45], "N93": [0.72, 6.65, 3.0], "N94": [8.64, 6.3, 2.25], "N95": [5.84, 3.79, 9.25], "N96": [2.64, 10.11, 9.72], "N97": [5.47, 9.42, 8.65], "N98": [0.48, 0.73, 3.77], "N99": [3.13, 7.59, 9.82], "N100": [10.71, 7.64, 0.24], "N101": [6.7, 1.21, 10.29], "N102": [3.04, 10.24, 6.79], "N103": [3.68, 2.52, 0.43], "N104": [9.35, 8.5, 4.69], "N105": [8.22, 0.94, 4.32], "N106": [6.93, 8.87, 2.96], "N107": [4.47, 9.58, 3.95], "Ti108": [1.27, 5.25, 1.97]}}, "gap_in_hse06_ev": 3.6, "gap_in_r2scan_ev": 2.86, "levels": [{"charges": "+1/0", "above_valence_edge_in_hse06_ev": 2.53, "below_conduction_edge_in_hse06_ev": 1.08, "above_valence_edge_in_r2scan_ev": 2.15}, {"charges": "0/−1", "above_valence_edge_in_hse06_ev": 3.76, "below_conduction_edge_in_hse06_ev": -0.15, "above_valence_edge_in_r2scan_ev": 3.13, "notes_on_hse06": ["Here it lies above the conduction edge, so charge −1 is at best metastable."]}], "vertical_levels": [{"from_charge": "+1", "to_charge": "0", "above_valence_edge_in_hse06_ev": 3.39, "below_conduction_edge_in_hse06_ev": 0.22}, {"from_charge": "0", "to_charge": "+1", "above_valence_edge_in_hse06_ev": 1.64, "below_conduction_edge_in_hse06_ev": 1.96}, {"from_charge": "−1", "to_charge": "0", "above_valence_edge_in_hse06_ev": 2.82, "below_conduction_edge_in_hse06_ev": 0.78}], "u_by_charge_in_hse06_ev": {"0": 1.23}, "gained_by_the_glass_itself_in_hse06_ev": 0.15, "gained_by_the_glass_itself_in_r2scan_ev": 0.15, "states_in_hse06": [{"charge": "+1", "unpaired_electrons": 0, "lowest_of_the_charges_tried_at_fermi_levels": "below 2.53 eV", "formation_energy_in_r2scan_ev": -1.16, "correction_included_in_hse06_ev": 0.29, "bonds_of_the_added_Ti": "N at 1.85, N at 1.89, N at 1.92, N at 2.00 Å", "unpaired_electrons_tried_in_either_method": [0], "starts": {"HSE06": 1, "r²SCAN": 6}, "largest_force_ev_per_angstrom": 0.004, "relaxed_positions_of_atoms_that_moved_over_0.15_angstrom": {"Al21": [6.51, 7.9, 1.44], "N57": [5.11, 9.19, 1.0], "N93": [0.82, 6.76, 3.11], "N94": [9.03, 5.88, 2.33]}}, {"charge": "0", "unpaired_electrons": 1, "carriers": "on or beside the defect", "lowest_of_the_charges_tried_at_fermi_levels": "above 2.53 eV", "formation_energy_in_r2scan_ev": 0.99, "bonds_of_the_added_Ti": "N at 1.91, N at 2.00, N at 2.04, N at 2.06, Al at 2.59 Å", "atoms_with_most_spin": [{"atom": "Ti108", "spin": 0.82}], "unpaired_electrons_tried_in_either_method": [1], "starts": {"HSE06": 1, "r²SCAN": 9}, "largest_force_ev_per_angstrom": 0.023, "relaxed_positions_of_atoms_that_moved_over_0.15_angstrom": {"Al21": [6.52, 7.9, 1.44], "N57": [5.11, 9.19, 1.0], "N70": [0.27, 4.46, 0.27], "N93": [0.79, 6.83, 3.14], "N94": [9.01, 5.88, 2.34], "Ti108": [1.08, 5.39, 1.92]}}, {"charge": "−1", "unpaired_electrons": 2, "carriers": "on or beside the defect", "formation_energy_in_r2scan_ev": 4.12, "correction_included_in_hse06_ev": 0.1, "bonds_of_the_added_Ti": "N at 1.99, N at 2.04, N at 2.14, N at 2.15, N at 2.75 Å", "atoms_with_most_spin": [{"atom": "Ti108", "spin": 1.36}, {"atom": "Al7", "spin": 0.22, "from_the_added_atom_angstrom": 2.6, "bonds": "N at 1.78, N at 1.79, N at 1.88 Å"}], "unpaired_electrons_tried_in_either_method": [0, 2], "starts": {"HSE06": 1, "r²SCAN": 15}, "largest_force_ev_per_angstrom": 0.025, "relaxed_positions_of_atoms_that_moved_over_0.15_angstrom": {"Al21": [6.54, 7.9, 1.45], "N54": [3.18, 5.2, 1.3], "N57": [5.11, 9.19, 1.0], "N70": [0.16, 4.4, 0.22], "N93": [0.77, 6.86, 3.12], "N94": [8.97, 5.91, 2.33], "Ti108": [1.21, 5.5, 1.74]}}]}